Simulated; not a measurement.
{"formula": "Ti6RhBi2", "space_group": "P-62m", "property": "relaxed structure and formation energy", "method": {"name": "r²SCAN", "program": "dft", "known_error": "On compounds other than oxides and halides in our tests, it missed measured formation enthalpies by 0.06 eV per atom and volumes by 1.6% on average. Its competing phases and elements may have used any of our builds. Put on one zero, their energies agreed within 0.13 meV per atom in nine of ten, but about one magnetic run in fifty ended in another state."}, "notes": ["A learned potential took the relaxation's first steps, and DFT finished it. No distortion of lower symmetry was looked for, except any that an order of spins or orbitals brings, so the crystal may be unstable against one.", "The values with spin–orbit coupling rest on a further run, with no atom moved and the spins started along c. All the others leave it out. In our tests on four compounds of Pb, formation energies lay 0.12 eV per atom below measured enthalpies on average without the coupling, and 0.03 below with it.", "The hull is built from a list of measured and predicted phases of these elements, in the same method. Most of those were relaxed by a learned potential and then loosely by DFT, which in a few left the potential's cell as it was.", "In our tests the cohesive energies of 22 transition metals missed by 0.4 eV per atom on average, and a compound carries its elements' errors in proportion.", "Without spin–orbit coupling, which lowers free atoms of Tl, Pb, Bi and Po, the cohesive energy is too high.", "The states at the Fermi level are averaged over about 0.1 eV.", "A label such as Ti1 counts that element's sites, in the structure's order.", "The formation energy is relative to ω-Ti (lower in r²SCAN than its usual form), fcc Rh and rhombohedral Bi.", "Our list of phases has no other structure of this formula, so none was compared."], "caution": "Some of these results are doubtful; see the notes after them.", "values": {"formation_energy_eV_per_atom": -0.305, "energy_above_hull_meV_per_atom": 83, "cohesive_energy_eV_per_atom": 4.54, "band_gap_eV": 0.0, "states_at_fermi_level_per_eV_per_atom": 0.46, "unenhanced_sommerfeld_coefficient_mJ_per_K2_per_mol_of_atoms": 1.08, "density_g_per_cm3": 7.9, "volume_Å3_per_atom": 18.88, "magnetic_order": "antiferromagnetic", "kind_of_order_is_decided_in_this_method": true, "net_moment_μB_per_formula_unit": 0.0, "formation_energy_with_spin_orbit_eV_per_atom": -0.282, "band_gap_with_spin_orbit_eV": 0.0, "states_at_fermi_level_with_spin_orbit_per_eV_per_atom": 0.46, "dimensions_of_bonding": 3, "is_polar": false, "nearest_neighbours_Å": {"Ti–Rh": 2.52, "Ti–Bi": 2.9}, "neighbours": {"Ti1": "1 Rh at 2.89 Å, 4 Bi at 2.91 Å and 6 Ti (4 at 3.08 and 2 at 3.28 Å)", "Ti2": "2 Rh at 2.52 Å (88° apart), 2 Bi at 2.90 Å and 8 Ti (4 at 3.08, 2 at 3.14 and 2 at 3.28 Å)", "Rh": "9 Ti (6 at 2.52 and 3 at 2.89 Å)", "Bi": "9 Ti (3 at 2.90 and 6 at 2.91 Å)"}, "shortest_distances_of_other_pairs_Å": {"Rh–Rh": 3.51, "Bi–Bi": 3.51}, "lowest_mixture_of_other_formulas": [{"formula": "Ti2Bi", "space_group": "I4/mmm", "share_of_atoms": 0.667, "formation_energy_eV_per_atom": -0.248, "structure_is_from": "the Materials Project"}, {"formula": "Ti2Rh", "space_group": "I4/mmm", "share_of_atoms": 0.333, "formation_energy_eV_per_atom": -0.667, "structure_is_from": "the Materials Project"}], "energy_above_that_mixture_meV_per_atom": 83}, "structure": {"cell": {"a": 7.482, "c": 3.506}, "sites": [["Ti", "3f", 0.3869, 0, 0], ["Ti", "3g", 0.7577, 0, 0.5], ["Rh", "1a", 0, 0, 0], ["Bi", "2d", "1/3", "2/3", 0.5]], "relaxed_in": "r²SCAN", "before_relaxation": {"source": "a calculated one from the Open Quantum Materials Database", "space_group": "P-62m", "cell": {"a": 7.506, "c": 3.466}, "sites": [["Ti", "3f", 0.3838, 0, 0], ["Ti", "3g", 0.7565, 0, 0.5], ["Rh", "1a", 0, 0, 0], ["Bi", "2d", "1/3", "2/3", 0.5]]}}, "notes_on_the_results": {"notes": ["Only some starts reach its moments, and DFT often gives such a metal moments that the real one lacks, so this one's may not be real.", "In its magnetic order, a distortion shifts atoms by up to 0.02 Å, which is averaged out in the structure that is given."]}, "run_times": {"relaxation_and_ground_state": ["The learned potential PET-MAD, first guess at the structure, which DFT may not use (9 atoms): 16 s on 4 vCPUs (AMD EPYC).", "r²SCAN single point, 14 runs (9 atoms): from 9 s (396 k-points, light settings) to 38 s (297 k-points, spin-polarised, light settings) on 4 vCPUs (AMD EPYC), summing to 5.1 min.", "r²SCAN single point, 4 runs (18 atoms, spin-polarised): from 24 s (198 k-points, light settings) to 94 s (512 k-points) on 16 vCPUs (AMD EPYC), summing to 2.9 min.", "r²SCAN relaxation, 2 runs (9 atoms, 275 k-points): 19 s (3 steps) and 23 s (6 steps) on 4 vCPUs (AMD EPYC).", "r²SCAN relaxation (18 atoms, 135 k-points, spin-polarised, 5 steps): 57 s on 16 vCPUs (AMD EPYC).", "r²SCAN single point with band energies (18 atoms, 512 k-points, bands at 115 k-points, spin-polarised): 2.2 min on 16 vCPUs (AMD EPYC).", "r²SCAN single point with density of states (18 atoms, 4×4×4 k-mesh, 8×8×8 k-mesh for the density of states, spin-polarised): 50 s on 16 vCPUs (AMD EPYC).", "r²SCAN+SOC single point with density of states (18 atoms, 4×4×4 k-mesh, 8×8×8 k-mesh for the density of states): 1.8 min on 16 vCPUs (AMD EPYC).", "Together these used 2.7 vCPU-hours."]}}